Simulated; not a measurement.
{"molecule": "SiF2(OEt)", "what": "The cross section and rate for the ionisation of ethoxodifluorosilicon by electrons, with its polarisability, in the gas", "formula": "C2H5F2OSi", "ligands": {"OEt": "ethoxo"}, "about": "Each species is calculated as one molecule in vacuum, in its lowest form found. Molecules are chosen to fill series, and some have never been made.", "series": ["The ions of Si(OEt)X2, in the gas", "The ions of SiF2X, in the gas", "The ions of SiFₙ(OEt), in the gas", "The ions of SiF₃₋ₙ(OEt)ₙ, in the gas"], "method": {"structure": "The lowest form found of the neutral, a doublet, from starts that the learned potential OrbMol-v2 proposed. It was relaxed in ωB97X-D3(BJ), in PySCF.", "cross_section": "The binary-encounter-Bethe (BEB) model of Kim and Rudd (Phys. Rev. A 50, 3954), a formula with no fitted constant, on the binding and kinetic energies of Hartree–Fock orbitals from PySCF 2.15.1. Those are in def2-TZVP. The level with the largest share (96%) of the orbital that ωB97X-D3(BJ)'s ion lacks is moved to ωB97M-V's vertical ionisation energy, as is any that lies above that, and the others keep Hartree–Fock's energies, which are often too deep. The rates depend strongly on those levels, so they're rougher than the peak. It's the total over all the ions that a collision gives, but leaves out excitation followed by autoionisation. Orbitals of like energies are listed together. Atoms beyond Ne have that basis uncontracted, and SBKJC core potentials, after Huo and Kim (Chem. Phys. Lett. 319, 576). Ionisation from those cores is left out.", "on_G₀W₀'s_levels": "The same sum, on ωB97X-D3(BJ)'s orbitals in that basis, with their binding energies from PySCF's G₀W₀ (density-fitted, by analytic continuation), and with no level moved. Each estimates a band of the photoelectron spectrum, without spin–orbit coupling, though beyond about 20 eV a real band often breaks up into satellites. Levels that DFT puts deeper than 40 eV only keep DFT's energies, and are marked so. A level's make-up is Löwdin's, in the free atoms' orbitals. Each spin has levels of its own, which only roughly stand for the ion's multiplets.", "dipole_and_polarisability": "ωB97M-V without its VV10 term, in PySCF, with all electrons in x2c-TZVPPall and diffuse functions. The polarisability is the electronic part alone, from the dipole in small static fields."}, "checks_against_measurements": ["On 13 measured peak cross sections of main-group molecules (etchants, CO2 and halides of Si, Ga, Ge and Sn), BEB on Hartree–Fock's levels is off by a mean of 1.54 Å² (20.6%), and it misses the limits that were set beforehand (20% in values, 50% in their differences, and 85% of those with the right sign). Its mean signed error is -9.8%, and its largest is 3.71 Å². Its differences between related molecules are 38% off, and 10 of the 11 that are clearly not zero have the right sign. On those 13, BEB on G₀W₀'s levels is off by 22.7%, and misses the limits too. On 7 more (alcohols, oxides of nitrogen and C2H2), which are too few to judge, the two are off by 12.5% and 20.6%, or 16.1% and 19.5% with a rough value for SiMe4.", "The rates, and the cross sections away from the peak, aren't checked.", "On 240 measured photoelectron bands up to 20 eV, of 50 small closed-shell molecules with no metal (matched in order), G₀W₀ is off by a mean of 0.24 eV (1.6%) and at most 1.0 eV, which passes the limit of 3% that was set beforehand. On 58 measured first bands of closed shells, many with heavy atoms, G₀W₀ is off by a mean of 0.15 eV (1.3%) and at most 0.5 eV, which passes the limit of 3% that was set beforehand. Radicals' aren't checked.", "On 16 measured polarisabilities (of hydrides, halides, three metallocenes and OsO4), ωB97M-V is off by a mean of 0.31 Å³ (3.6%), which passes the limit of 6% that was set beforehand, as do its trends. It had no case like this one, so this counts as unchecked."], "vertical_ionisation_energy_eV": {"ωB97M-V": 9.14, "PBE0-D3(BJ)": 9.31, "r²SCAN-D4": 9.22, "B2GP-PLYP-D3(BJ)": 9.24, "CCSD(T)": 9.25}, "Hartree–Fock_orbitals_[binding_eV,kinetic_eV,electrons]": [[10.5, 33.4, 1, "moved to the ionisation energy"], [13.0, 44.3, 2], [13.5, 47.5, 1], [13.8, 43.7, 1], [15.0, 35.2, 4], [16.2, 51.1, 2], [17.6, 83.0, 2], [17.9, 70.2, 2], [18.1, 55.9, 2], [18.2, 78.8, 1], [18.5, 57.0, 1], [18.6, 66.6, 1], [19.1, 68.7, 1], [19.4, 58.6, 2], [19.4, 76.3, 1], [19.8, 78.6, 1], [21.2, 64.6, 1], [21.7, 62.4, 1], [23.5, 39.7, 2], [28.1, 39.3, 2], [37.4, 69.3, 2], [43.5, 102.5, 4], [306.5, 436.0, 4], [559.9, 794.4, 2], [715.6, 1013.4, 4]], "BEB_cross_section_Å²": {"10 eV": 0.0688, "12 eV": 0.233, "15 eV": 0.637, "20 eV": 2.21, "30 eV": 5.59, "50 eV": 8.98, "70 eV": 10.2, "100 eV": 10.4, "200 eV": 8.93, "500 eV": 5.57, "1000 eV": 3.47}, "its_peak": {"eV": 93, "Å²": 10.4}, "BEB_rate_coefficient_for_Maxwellian_electrons_m³_per_s": {"kT = 2 eV": {"value": 1.4e-16, "with_the_methods'_highest_and_lowest_ionisation_energies": [1.3e-16, 1.4e-16]}, "kT = 3 eV": {"value": 1.2e-15, "with_the_methods'_highest_and_lowest_ionisation_energies": [1.1e-15, 1.2e-15]}, "kT = 5 eV": {"value": 8.6e-15, "with_the_methods'_highest_and_lowest_ionisation_energies": [8.5e-15, 8.6e-15]}, "kT = 10 eV": {"value": 5.5e-14, "with_the_methods'_highest_and_lowest_ionisation_energies": [5.4e-14, 5.5e-14]}}, "on_G₀W₀'s_levels": {"G₀W₀_levels_[binding_eV,kinetic_eV,electrons,make-up]": [[9.6, 37.6, 1, "35% Si 3s, 29% Si 3p"], [12.0, 50.1, 2, "52% O 2p, 24% H 1s"], [12.4, 52.8, 1, "48% O 2p, 29% C 2p"], [12.7, 49.9, 1, "39% O 2p, 33% C 2p"], [14.0, 38.2, 2, "42% C 2p, 30% H 1s"], [14.3, 34.3, 2, "49% C 2p, 35% H 1s"], [15.0, 68.0, 2, "52% F 2p, 26% C 2p"], [15.6, 79.9, 2, "83% F 2p"], [15.9, 70.8, 2, "68% F 2p"], [16.2, 73.2, 2, "78% F 2p"], [16.6, 70.7, 2, "80% F 2p"], [17.1, 43.6, 1, "38% C 2p, 25% F 2p"], [17.1, 52.0, 1, "40% F 2p, 31% C 2p"], [17.6, 58.0, 2, "46% F 2p, 20% C 2p"], [17.7, 70.1, 1, "72% F 2p"], [17.8, 57.5, 1, "38% F 2p, 26% O 2p"], [19.4, 57.0, 2, "46% F 2p"], [21.3, 41.0, 2, "32% C 2s, 29% H 1s"], [24.9, 40.8, 2, "51% C 2s, 24% H 1s"], [31.9, 69.6, 2, "65% O 2s"], [37.3, 103.6, 3, "87% F 2s"], [37.8, 99.7, 1, "84% F 2s"], [280.5, 435.5, 4, "99% C 1s", "DFT's"], [523.5, 793.8, 2, "100% O 1s", "DFT's"], [673.9, 1012.9, 4, "100% F 1s", "DFT's"]], "BEB_cross_section_Å²": {"10 eV": 0.0278, "12 eV": 0.169, "15 eV": 0.789, "20 eV": 2.88, "30 eV": 6.72, "50 eV": 10.4, "70 eV": 11.6, "100 eV": 11.8, "200 eV": 10.0, "500 eV": 6.21, "1000 eV": 3.85}, "its_peak": {"eV": 90, "Å²": 11.9}, "BEB_rate_coefficient_for_Maxwellian_electrons_m³_per_s": {"kT = 2 eV": 1.4e-16, "kT = 3 eV": 1.3e-15, "kT = 5 eV": 1e-14, "kT = 10 eV": 6.5e-14}, "agreement": "Its first level, at 9.57 eV, is 5% above ωB97M-V's vertical ionisation energy. Its peak is 13% above that on Hartree–Fock's levels, and its rate at kT = 3 eV is 16% above theirs."}, "in_ωB97M-V": {"dipole_moment_D": 2.7, "mean_polarisability_Å³": 8.45}, "atoms_in_ωB97X-D3(BJ)_Å": "Si 0.000 0.000 0.000; F -0.210 -0.175 -1.569; F -1.186 0.931 0.539; C 3.170 2.108 1.111; C 1.913 1.322 1.416; O 1.428 0.743 0.198; H 3.933 1.455 0.683; H 2.957 2.907 0.398; H 3.564 2.554 2.028; H 2.121 0.522 2.134; H 1.140 1.972 1.840", "run_times": ["ωB97X-D3(BJ) relaxations of a neutral species, with its vibrations, and its single points in four functionals and with spin–orbit coupling, and its ions at that structure, its Hartree–Fock orbitals and its dipole in small fields, in PySCF (11 atoms): 1,205 s on 4 vCPUs (AMD EPYC).", "ωB97X-D3(BJ) single points of a neutral and its cation, with the neutral's Hartree–Fock orbitals and G0W0 levels, in PySCF (11 atoms): 90 s on 4 vCPUs (Intel Xeon)."]}